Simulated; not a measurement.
{"material": "amorphous SiO₂/largely crystalline HfO₂ with an oxide layer of 75% Mg and 25% Pr", "family": "dipole layers between amorphous silica and largely crystalline hafnia", "design": {"dopant": "Mg", "codopant": "Pr", "share": 25}, "added_cations_1e14_per_cm2": {"Mg": 5.44, "Pr": 1.81}, "method": "Learned potentials made this structure. NEP89 quenched the two films, and PET-MAD relaxed them, and then, with every mass set to 25 u, melted the middle of the stack at 5000 K, held it at 3200 K for 4.5 ps, cooled it to 1400 K in 9 ps and then to 100 K, and relaxed it. r²SCAN in our DFT code at 500 eV (PAW, Γ point, dipole correction) then relaxed it for up to 12 steps, towards 0.12 eV/Å. Atoms tagged 0 stayed where the potentials put them, and those tagged 2 moved as one body. The undoped stacks' and crystalline oxides' values were calculated beforehand in our DFT code, with the same PAW files. A threshold shift is the vacuum step of a blank, which is the same stack with a layer of HfO₂, less this stack's. The learned potential is poor for open 4f shells, so it melted La in place of Pr, and only the DFT relaxation tells the two apart. There Pr is trivalent, with its 4f electrons held in the core, so their levels are left out of the gap.", "check_against_measurements": "This method missed its check: for six elements, differences between mean shifts were 0.32 V off, where 0.25 was allowed and predicting no change gives 0.44. That supports a large change's direction, and not its size. The other quantities are unchecked. No measured shift was compared for Pr.", "limits": "There is no silicon channel, gate metal or fixed charge, and the layer was put at the interface by hand. The potentials have no explicit long-range electrostatics. PET-MAD's energies favour large dipoles more than r²SCAN's do, so it probably exaggerates differences between layers. The slab's free faces can set its gap. The melt's height is fixed by an assumed volume for each oxide, which the added thickness mostly repeats.", "note": "This is one small glass. Its step scatters from glass to glass by 0.6 to 1.2 V, depending on the layer, so only the mean of many is a prediction. A state's shares are as our DFT code divides it among the atoms, and another division would give other shares.", "caution": "Some of these results are doubtful; see the notes after them.", "zero_of_the_shifts": "The blank only adds HfO₂ to HfO₂, which should shift nothing, yet its vacuum step lies 0.26 ± 0.05 V from that of the stack with no layer, for an unknown cause. So the zero of these shifts is unsure by about that much, and those from the blank were mostly more negative than the measured ones.", "threshold_shift_of_all_cells_V": {"mean": -0.412, "standard_error": 0.072, "cells": 128, "mean_from_the_stack_with_no_layer": -0.147}, "r2SCAN": {"vacuum_step_hafnia_less_silica_eV": -2.568, "slab_gap_eV": 2.915, "highest_filled_state_shares": {"Si": 0.04, "O": 0.95, "Hf": 0.0, "Pr": 0.0, "Mg": 0.02}, "lowest_empty_state_shares": {"Si": 0.0, "O": 0.4, "Hf": 0.6, "Pr": 0.0, "Mg": 0.0}, "threshold_shift_V": 0.486, "largest_force_left_eV_per_angstrom": 0.113, "dopants": {"Mg": {"effective_coordination_number": 3.96, "oxygen_bond_angstrom": 2.012, "share_of_its_oxygens_on_Si": 0.55, "share_of_its_oxygens_on_Hf": 0.5}, "Pr": {"effective_coordination_number": 5.61, "oxygen_bond_angstrom": 2.426, "share_of_its_oxygens_on_Si": 0.45, "share_of_its_oxygens_on_Hf": 0.64}}, "Si_O_Si_bridges": 39, "oxygens_on_one_Si": 18, "O_O_bonds": 0}, "structure_from_the_learned_potentials": {"cell_angstrom": [10.5, 10.5, 28.0], "elements": "Si Si Si O O Si O Si O O O O O Si O Si O Si O O O Si O O Si O O O O O Si Si Si O Si Si O Si O O O O Si O Si O O O O O Si Si O O O Si Si O O O Si O O Si O O O O O O O O Hf O O O Hf O O O O O O O O O O O Hf Hf O O O O Hf O Hf Hf Hf Hf Hf O O O O Hf O Hf O Hf Hf O O O O Hf O O Hf O Hf Hf Hf O O Hf Hf O Hf Hf O O O O Hf O O O O O O O O O O Pr Mg O O Mg O O O O O Mg Pr Mg O Mg Mg", "tags": "10000010011110101010001000001111110011000001101000111111111011110110100012221221221222211111122111212121121212221121112221122111221221211122122111111111111111111", "positions_angstrom": [[7.959, 6.167, 11.351], [4.351, 6.326, 8.599], [2.448, 8.462, 7.75], [2.838, 4.144, 5.91], [7.627, 9.33, 5.052], [5.653, 1.527, 7.499], [4.929, 0.919, 8.782], [7.677, 0.293, 5.747], [6.146, 0.677, 6.18], [3.409, 4.904, 15.604], [4.33, 10.379, 13.161], [3.91, 6.319, 10.118], [8.081, 7.687, 11.941], [7.079, 5.138, 5.852], [7.421, 10.05, 10.804], [1.261, 4.443, 6.16], [5.76, 3.634, 13.931], [0.442, 7.311, 6.101], [3.41, 0.056, 10.663], [1.574, 8.473, 6.367], [0.241, 3.421, 5.359], [9.214, 2.897, 5.675], [1.471, 4.32, 11.515], [8.537, 1.519, 5.016], [8.112, 7.9, 5.682], [5.745, 7.101, 8.441], [7.882, 7.853, 7.303], [10.353, 6.924, 7.552], [10.025, 3.554, 10.068], [9.46, 9.927, 12.271], [0.096, 7.504, 9.072], [9.591, 2.135, 10.793], [8.683, 9.03, 11.172], [0.425, 6.153, 9.906], [7.291, 6.694, 8.292], [4.309, 4.074, 6.588], [5.562, 1.432, 11.438], [7.032, 0.85, 11.741], [3.362, 9.729, 8.098], [4.557, 2.524, 6.901], [8.149, 4.062, 5.291], [8.451, 0.153, 7.164], [8.473, 1.536, 8.033], [9.504, 8.467, 9.874], [3.363, 0.514, 9.079], [7.405, 5.312, 7.444], [1.407, 8.423, 9.01], [3.285, 7.091, 7.664], [7.002, 2.208, 8.103], [9.685, 7.836, 5.248], [4.101, 0.828, 11.884], [9.075, 4.506, 18.244], [9.295, 5.311, 11.756], [7.92, 6.32, 9.736], [8.309, 1.476, 15.544], [0.715, 7.187, 13.781], [1.636, 2.861, 12.344], [9.383, 1.274, 9.402], [9.286, 5.146, 16.801], [4.376, 4.826, 8.023], [5.889, 5.173, 13.366], [6.708, 5.363, 11.966], [0.375, 1.937, 11.822], [0.068, 4.928, 10.831], [0.984, 4.418, 7.78], [2.182, 1.544, 8.865], [1.296, 7.006, 12.333], [9.368, 2.627, 7.273], [7.054, 0.477, 13.333], [7.318, 6.586, 5.118], [1.026, 5.926, 5.522], [5.529, 4.662, 5.663], [5.549, 9.934, 14.724], [3.877, 6.42, 21.162], [6.364, 1.173, 22.921], [3.877, 9.919, 21.163], [4.079, 0.898, 17.494], [6.406, 6.42, 20.964], [1.159, 6.416, 20.985], [5.324, 1.271, 19.183], [6.363, 4.671, 22.918], [3.564, 1.166, 22.982], [5.882, 3.262, 17.108], [8.804, 8.167, 22.984], [1.118, 4.666, 22.941], [6.364, 8.176, 22.914], [9.133, 2.913, 21.169], [7.538, 7.892, 18.109], [6.742, 9.644, 18.803], [8.926, 10.337, 14.196], [0.078, 0.287, 15.272], [10.357, 4.732, 19.236], [4.947, 6.405, 17.388], [6.406, 9.927, 20.96], [2.416, 6.417, 22.564], [5.276, 8.178, 19.399], [1.21, 6.673, 18.781], [9.527, 1.209, 17.164], [10.251, 1.164, 21.464], [1.038, 9.069, 15.936], [7.657, 9.918, 22.549], [5.424, 9.818, 17.364], [1.16, 9.918, 20.983], [0.507, 2.639, 17.128], [2.287, 4.867, 18.327], [2.415, 2.915, 22.564], [0.632, 7.242, 16.948], [10.248, 4.664, 21.467], [7.801, 0.763, 18.35], [7.656, 6.417, 22.551], [2.415, 9.917, 22.565], [9.133, 9.915, 21.167], [8.665, 2.942, 18.101], [1.741, 3.31, 13.888], [6.408, 2.916, 20.961], [6.739, 2.788, 18.84], [3.18, 2.702, 17.394], [5.19, 4.551, 19.31], [7.656, 2.914, 22.55], [3.564, 8.167, 22.98], [4.995, 4.669, 21.445], [1.574, 2.686, 18.825], [6.3, 6.478, 18.875], [1.161, 2.911, 20.982], [3.879, 2.918, 21.165], [1.338, 9.825, 18.946], [4.16, 4.509, 17.452], [0.038, 8.179, 19.462], [4.994, 8.171, 21.443], [4.996, 1.169, 21.444], [10.178, 8.415, 14.374], [1.12, 8.168, 22.941], [8.802, 4.664, 22.982], [10.43, 9.849, 17.508], [10.249, 8.167, 21.466], [7.55, 9.188, 15.086], [0.102, 1.214, 19.295], [2.628, 0.948, 19.055], [1.12, 1.168, 22.941], [8.806, 1.163, 22.983], [7.682, 4.939, 18.951], [9.134, 6.416, 21.172], [3.563, 4.668, 22.979], [2.015, 7.565, 14.754], [10.335, 5.932, 14.351], [0.985, 4.578, 15.786], [0.777, 2.728, 8.479], [6.543, 6.113, 14.501], [3.144, 2.193, 12.196], [3.753, 3.666, 14.029], [4.265, 5.564, 13.122], [8.187, 2.027, 11.569], [2.571, 8.106, 18.751], [4.586, 8.38, 15.344], [4.997, 1.154, 15.602], [4.14, 8.277, 17.399], [8.382, 6.988, 15.554], [3.874, 6.707, 14.764], [2.638, 9.933, 16.922], [2.884, 6.142, 11.617], [6.54, 2.447, 15.335]]}, "structure_after_r2SCAN": {"cell_angstrom": [10.5, 10.5, 28.0], "elements": "Si Si Si O O Si O Si O O O O O Si O Si O Si O O O Si O O Si O O O O O Si Si Si O Si Si O Si O O O O Si O Si O O O O O Si Si O O O Si Si O O O Si O O Si O O O O O O O O Hf O O O Hf O O O O O O O O O O O Hf Hf O O O O Hf O Hf Hf Hf Hf Hf O O O O Hf O Hf O Hf Hf O O O O Hf O O Hf O Hf Hf Hf O O Hf Hf O Hf Hf O O O O Hf O O O O O O O O O O Pr Mg O O Mg O O O O O Mg Pr Mg O Mg Mg", "tags": "10000010011110101010001000001111110011000001101000111111111011110110100012221221221222211111122111212121121212221121112221122111221221211122122111111111111111111", "positions_angstrom": [[7.953, 6.145, 11.326], [4.351, 6.326, 8.599], [2.448, 8.462, 7.75], [2.838, 4.144, 5.91], [7.627, 9.33, 5.052], [5.653, 1.527, 7.499], [4.934, 0.919, 8.786], [7.677, 0.293, 5.747], [6.146, 0.677, 6.18], [3.448, 4.832, 15.568], [4.327, 10.352, 13.16], [3.916, 6.32, 10.117], [8.063, 7.666, 11.917], [7.079, 5.138, 5.852], [7.418, 10.028, 10.784], [1.261, 4.443, 6.16], [5.765, 3.554, 13.874], [0.442, 7.311, 6.101], [3.403, 0.064, 10.659], [1.574, 8.473, 6.367], [0.241, 3.421, 5.359], [9.214, 2.897, 5.675], [1.467, 4.29, 11.494], [8.537, 1.519, 5.016], [8.112, 7.9, 5.682], [5.745, 7.101, 8.441], [7.882, 7.853, 7.303], [10.353, 6.924, 7.552], [10.006, 3.543, 10.069], [9.465, 9.886, 12.246], [0.105, 7.491, 9.064], [9.588, 2.119, 10.785], [8.677, 9.004, 11.143], [0.422, 6.127, 9.883], [7.291, 6.694, 8.292], [4.309, 4.074, 6.588], [5.567, 1.412, 11.454], [7.037, 0.82, 11.73], [3.362, 9.729, 8.098], [4.557, 2.524, 6.901], [8.149, 4.062, 5.291], [8.451, 0.153, 7.164], [8.473, 1.536, 8.033], [9.5, 8.446, 9.855], [3.368, 0.516, 9.074], [7.405, 5.312, 7.444], [1.412, 8.413, 9.013], [3.285, 7.091, 7.664], [7.002, 2.208, 8.103], [9.685, 7.836, 5.248], [4.105, 0.807, 11.884], [9.172, 4.405, 18.204], [9.293, 5.302, 11.747], [7.932, 6.304, 9.721], [8.365, 1.395, 15.49], [0.69, 7.115, 13.723], [1.625, 2.84, 12.334], [9.384, 1.266, 9.394], [9.357, 5.096, 16.786], [4.376, 4.826, 8.023], [5.899, 5.093, 13.314], [6.704, 5.321, 11.916], [0.368, 1.916, 11.816], [0.061, 4.917, 10.819], [0.984, 4.418, 7.78], [2.188, 1.548, 8.864], [1.24, 6.929, 12.266], [9.368, 2.627, 7.273], [7.073, 0.411, 13.316], [7.318, 6.586, 5.118], [1.026, 5.926, 5.522], [5.529, 4.662, 5.663], [5.581, 9.847, 14.686], [4.018, 6.303, 21.094], [6.505, 1.057, 22.854], [4.018, 9.803, 21.096], [4.164, 0.78, 17.464], [6.548, 6.304, 20.897], [1.3, 6.299, 20.918], [5.446, 1.14, 19.122], [6.504, 4.554, 22.851], [3.706, 1.049, 22.914], [5.984, 3.169, 17.043], [8.945, 8.051, 22.917], [1.26, 4.55, 22.874], [6.505, 8.06, 22.847], [9.274, 2.796, 21.102], [7.628, 7.764, 17.992], [6.846, 9.527, 18.705], [8.947, 10.254, 14.168], [0.128, 0.201, 15.234], [10.469, 4.609, 19.18], [5.049, 6.291, 17.328], [6.547, 9.81, 20.893], [2.557, 6.3, 22.497], [5.418, 8.062, 19.333], [1.363, 6.573, 18.732], [9.632, 1.115, 17.086], [10.392, 1.048, 21.397], [1.111, 8.987, 15.859], [7.798, 9.801, 22.482], [5.51, 9.697, 17.286], [1.302, 9.801, 20.916], [0.607, 2.567, 17.047], [2.394, 4.742, 18.283], [2.556, 2.799, 22.497], [0.827, 7.113, 16.895], [10.389, 4.548, 21.4], [7.902, 0.641, 18.257], [7.798, 6.301, 22.484], [2.557, 9.8, 22.498], [9.274, 9.799, 21.1], [8.768, 2.838, 18.04], [1.716, 3.299, 13.876], [6.549, 2.799, 20.894], [6.844, 2.681, 18.762], [3.29, 2.588, 17.345], [5.293, 4.44, 19.242], [7.797, 2.797, 22.483], [3.705, 8.05, 22.913], [5.136, 4.553, 21.378], [1.675, 2.593, 18.744], [6.407, 6.357, 18.803], [1.302, 2.794, 20.915], [4.02, 2.802, 21.098], [1.442, 9.717, 18.87], [4.258, 4.399, 17.381], [0.161, 8.064, 19.39], [5.135, 8.054, 21.376], [5.137, 1.053, 21.377], [10.175, 8.339, 14.349], [1.261, 8.052, 22.874], [8.944, 4.547, 22.915], [10.514, 9.728, 17.443], [10.39, 8.051, 21.399], [7.58, 9.101, 15.055], [0.213, 1.103, 19.217], [2.73, 0.844, 19.01], [1.261, 1.052, 22.874], [8.947, 1.047, 22.916], [7.784, 4.816, 18.933], [9.275, 6.3, 21.105], [3.704, 4.552, 22.912], [2.026, 7.48, 14.649], [10.326, 5.869, 14.328], [1.049, 4.57, 15.779], [0.774, 2.707, 8.441], [6.572, 6.012, 14.458], [3.148, 2.179, 12.222], [3.76, 3.591, 13.962], [4.275, 5.482, 13.075], [8.184, 2.003, 11.563], [2.711, 8.003, 18.74], [4.608, 8.287, 15.28], [5.052, 1.057, 15.579], [4.236, 8.152, 17.337], [8.403, 6.895, 15.5], [3.876, 6.628, 14.688], [2.702, 9.818, 16.89], [2.859, 6.074, 11.578], [6.586, 2.354, 15.245]]}, "notes_on_the_results": {"known_limit": "Where our DFT code holds a lanthanide's 4f shell in the core, it uses pslibrary's PAW files with an added f projector. That projector was set by agreement with VASP, so a repeat in VASP isn't wholly independent. "}, "run_times": ["melt and quench of 2 cells with the learned potential PET-MAD, 64 runs (161 atoms): 2,188 to 4,863 s each on 4 vCPUs (AMD EPYC, Intel Xeon).", "r²SCAN relaxation in our DFT code, 128 runs (161 atoms): 121 to 919 s each on 16 vCPUs (AMD EPYC, Intel Xeon).", "HSE06 single point in our DFT code, 4 runs (161 atoms): 596 to 662 s each on 16 vCPUs (AMD EPYC)."]}